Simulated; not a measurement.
{"formula": "Sc6ZrAl", "space_group": "Cmmm", "property": "plasma frequency and Fermi velocity", "method": {"name": "r²SCAN", "program": "The DFT code and BoltzTraP2 26.3.1", "known_error": "In our tests on 28 metals, its plasma frequencies missed the measured ones by 13% in the median and were mostly too high, most of all in the magnets Fe and FeSn, at 1.7 and 2.6 times the measured."}, "notes": ["BoltzTraP2 interpolated the bands from 497 irreducible k-points. The sums over the Fermi surface are at 300 K, without spin–orbit coupling. The plasma frequency is Drude's, unscreened. All electrons are taken to have one mean free path λ, which isn't calculated. Correlations that make electrons heavier are left out.", "These are the figures of the magnetic order that is given, and can change much with that order."], "caution": "The crystal's structure or ground state is in some doubt; see the notes after the results.", "structure": {"cell": {"a": 7.992, "b": 9.833, "c": 4.743}, "sites": [["Sc", "4e", 0.25, 0.25, 0], ["Sc", "4h", 0.2785, 0, 0.5], ["Sc", "4j", 0, 0.2232, 0.5], ["Zr", "2a", 0, 0, 0], ["Al", "2b", 0.5, 0, 0]], "relaxed_in": "r²SCAN", "starting_structure": "a calculated one from the Alexandria database"}, "values": {"plasma_frequency_eV": 1.79, "rms_fermi_velocity_1e5_m_per_s": 1.69, "resistivity_times_mean_free_path_1e-16_ohm_m2": 27.9, "lowest_plasma_frequency_eV": 1.26, "highest_plasma_frequency_eV": 2.32, "resistivity_times_mean_free_path_along_best_axis_1e-16_ohm_m2": 17.9, "resistivity_times_mean_free_path_along_worst_axis_1e-16_ohm_m2": 47.3}, "ground_state": {"method": "r²SCAN", "program": "dft", "energy_above_hull_meV_per_atom": 102, "magnetic_order": "antiferromagnetic"}, "notes_on_the_results": {"notes": ["The plasma frequency is 2.32 eV along c, 1.62 along b and 1.26 along a, with a root mean square of 1.79. On their own k-mesh, these sums have 0.99 states per eV and atom at the Fermi level.", "The resistivity times λ is 17.9 × 10⁻¹⁶ Ω m² along c, 32.9 along b and 47.3 along a, with a harmonic mean of 27.9.", "The remaining notes are on the crystal's structure and ground state.", "DFT often gives a metal weak moments that the real one lacks, so this one's may not be real."]}, "run_times": {"this_property": ["r²SCAN single point with band energies, 5 runs (8 atoms, 480 k-points, spin-polarised): from 32 s (bands at 80 k-points) to 45 s (bands at 497 k-points) on 16 vCPUs (AMD EPYC), summing to 3.3 min.", "BoltzTraP2, band interpolation and Boltzmann transport, 3 runs (8 atoms, 16 bands): from 5 s (200 irreducible k-points) to 7 s (497 irreducible k-points) on 4 vCPUs (Intel Xeon), summing to 18 s.", "Together these used 55 vCPU-minutes."]}}